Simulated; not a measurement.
{"formula": "K3Sc3PaS8", "space_group": "R-3m", "property": "magnetic ground state among collinear orders", "method": {"name": "r²SCAN+rVV10", "program": "dft", "known_error": "On compounds of Ce, Yb and the actinides in our tests, it told rightly whether a magnet has a net moment or is an antiferromagnet in 29 of 41, and gave moments to 30 of 43 that have no magnetic order. Its competing phases and elements may have used any of our builds. Put on one zero, their energies agreed within 0.13 meV per atom in nine of ten, but about one magnetic run in fifty ended in another state."}, "notes": ["The moments are spins alone, and a site's is that within a sphere whose radius is about 0.4 of its atom's shortest bond.", "The values with spin–orbit coupling rest on a further run, with no atom moved and the spins started along c. All the others leave it out.", "Few compounds of Pa have been made, so a missing competing phase is likelier than usual.", "A partly filled 5f shell has several states in r²SCAN, and a calculation can end in one that is up to 0.1 eV per atom above the lowest, with another gap and another ranking of the magnetic orders.", "The moments on protactinium are the spins alone, without the orbital moment, which opposes the spin and is usually as large or larger. The real moments on protactinium, and their order, may be quite different, or they may vanish.", "r²SCAN puts the filled 5f levels of protactinium too high and the empty ones too low, so the real gap may be much wider than r²SCAN's.", "With spin–orbit coupling a gap in r²SCAN+rVV10 is usually too narrow, so it needn't be nearer the real one than the gap without."], "caution": "Some of these results are doubtful; see the notes after them.", "values": {"magnetic_order": "ferromagnetic", "kind_of_order_is_decided_in_this_method": false, "net_moment_μB_per_formula_unit": 1.0, "magnetisation_T": 0.031, "site_moments_μB": {"Pa": 0.85}, "with_spin_orbit": {"sizes_of_spin_moments_μB": {"Pa": 0.74}, "net_spin_moment_μB_per_formula_unit": 0.92}, "without_it_on_the_same_k_points": {"sizes_of_spin_moments_μB": {"Pa": 0.85}, "net_spin_moment_μB_per_formula_unit": 1.0}, "list_of_orders": [{"order": "spins opposed in 2/3 of the Pa–Pa pairs at 7.68 Å and 1/3 at 8.55 Å", "energy_meV_per_magnetic_atom": -0.3}, {"order": "spins opposed in 2/3 of the Pa–Pa pairs at 7.68 Å and 2/3 at 8.55 Å", "energy_meV_per_magnetic_atom": -0.2}, {"order": "spins opposed in none of the Pa–Pa pairs at 7.68 Å and all at 8.55 Å", "energy_meV_per_magnetic_atom": -0.1}, {"order": "parallel spins", "energy_meV_per_magnetic_atom": 0}]}, "structure": {"cell": {"a": 7.677, "c": 21.94}, "sites": [["K", "9d", 0.5, 0, 0.5], ["Sc", "9e", 0.5, 0, 0], ["Pa", "3a", 0, 0, 0], ["S", "6c", 0, 0, 0.2694], ["S", "18h", 0.1603, 0.8397, 0.601]], "relaxed_in": "r²SCAN+rVV10", "starting_structure": "a calculated one from the Alexandria database"}, "ground_state": {"method": "r²SCAN+rVV10", "program": "dft", "energy_above_hull_meV_per_atom": 21}, "notes_on_the_results": {"notes": ["By their coarse meshes of k-points, the list's energies can be several meV off.", "The magnetic order is undecided, since the lowest states are too close to rank with confidence. One of them has opposed spins and no net moment, and the values are for another. The spins lie 7.7 Å or more apart and hardly couple, so they would be paramagnetic at all but the lowest temperatures.", "No state is clearly lower than this one, of those found from five collinear starts. The list's distances and energies, per Pa, are from rougher runs with fewer k-points, on the structure relaxed from parallel spins. With the full k-points, and relaxed only where that promised a gain, the best other state lies 0.1 meV per Pa lower. That is so slight that parallel spins are shown by convention. The gap depends on the order: in r²SCAN+rVV10 and on the same k-points, another state, with opposed spins and no net moment, has a gap that is 0.07 eV wider. The list leaves out the state without moments, which lies at +337."]}}